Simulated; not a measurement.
{"formula": "Ta5Nb2Mn", "space_group": "Pbam", "property": "electric field gradients and quadrupole couplings", "method": {"name": "r²SCAN", "program": "dft", "known_error": "In our tests on 74 crystals, none a known magnet or with a U, 83 quadrupole couplings lay typically 10% from the measured ones, but small ones can be far off, and in four salts with nearly degenerate d orbitals Fe's Mössbauer splittings were mostly 1.6 to 3 times too large."}, "notes": ["The gradients are for atoms at rest. Vzz is the tensor's principal value of largest size. A coupling is the size of eQVzz/h, for the isotope's tabulated quadrupole moment Q (Stone, IAEA, INDC(NDS)-0833, 2021). A site's number counts its element's sites in the structure's order.", "Spin–orbit coupling is left out, which can move the gradients at and beside Ta. In our tests it moved some heavy elements' by next to nothing, and Bi's in Bi₂Se₃ by over half.", "The remaining notes are on the crystal's structure and ground state.", "r²SCAN can give a metal moments that are too large, or that the real one lacks, and can choose the wrong order."], "caution": "Some of these results are doubtful; see the notes after them.", "structure": {"cell": {"a": 6.502, "b": 13.031, "c": 3.304}, "sites": [["Ta", "2a", 0, 0, 0], ["Ta", "4g", 0.0058, 0.2508, 0], ["Ta", "4h", 0.2447, 0.6235, 0.5], ["Nb", "4h", 0.2531, 0.3758, 0.5], ["Mn", "2c", 0, 0.5, 0]], "relaxed_in": "r²SCAN", "starting_structure": "a calculated one from the Alexandria database"}, "values": {"sites": {"Ta1": {"Vzz_1e21_V_per_m2": 15.7, "asymmetry": 0.0, "isotope": "181Ta", "quadrupole_coupling_size_MHz": 1200, "highest_NQR_line_MHz": 257}, "Ta2": {"Vzz_1e21_V_per_m2": 7.37, "asymmetry": 0.26, "isotope": "181Ta", "quadrupole_coupling_size_MHz": 565, "highest_NQR_line_MHz": 120}, "Ta3": {"Vzz_1e21_V_per_m2": 3.8, "asymmetry": 0.02, "isotope": "181Ta", "quadrupole_coupling_size_MHz": 291, "highest_NQR_line_MHz": 62.3}, "Nb": {"Vzz_1e21_V_per_m2": -0.81, "asymmetry": 0.03, "isotope": "93Nb", "quadrupole_coupling_size_MHz": 6.27, "highest_NQR_line_MHz": 1.04}, "Mn": {"Vzz_1e21_V_per_m2": 1.98, "asymmetry": 0.63, "isotope": "55Mn", "quadrupole_coupling_size_MHz": 15.8, "highest_NQR_line_MHz": 4.45}}}, "ground_state": {"method": "r²SCAN", "program": "dft", "energy_above_hull_meV_per_atom": 69, "magnetic_order": "antiferromagnetic"}, "notes_on_the_results": {"notes": ["At Nb, a coarser mesh of k-points changes the gradient by 10%.", "Among the atoms of Nb, Vzz lies along 4 different directions.", "By Löwdin's projections, Nb's d orbitals hold 4.42 electrons, and dxy + dx²−y² − (dxz + dyz)/2 − dz² is −0.07, with z along the axis of Vzz. These counts move charge from anions to cations, so they compare only between sites with like neighbours, and to about 0.03 electron. A positive imbalance makes Vzz more positive, but uneven p orbitals, which aren't counted, often outweigh it.", "At Ta1, Ta2, Ta3 and Mn, a coarser mesh of k-points may change the gradient by up to a quarter, or by 0.04 × 10²¹ V/m² where it is small.", "The gradients are those of the magnetic state, whose order, uneven filling of the orbitals or slight distortion can give a site a gradient or an asymmetry that the structure's symmetry forbids. Where it makes a site's atoms differ, the largest is given. Vzz runs from −0.81 to +0.44 at Nb. An NQR line leaves out the hyperfine field of that order, which would split it.", "The remaining notes are on the crystal's structure and ground state.", "In its magnetic order, a distortion shifts atoms by up to 0.02 Å, which is averaged out in the structure that is given."]}, "run_times": {"this_property": ["r²SCAN single point with electric field gradients, 2 runs (32 atoms, spin-polarised): 7.2 min (126 k-points) and 7.3 min (180 k-points) on 16 vCPUs (Intel Xeon).", "r²SCAN single point (32 atoms, 162 k-points, spin-polarised): 5.7 min on 16 vCPUs (Intel Xeon).", "Together these used 5.4 vCPU-hours."]}}